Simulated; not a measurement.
{"formula": "Rb2CePuS4", "space_group": "P2/m", "property": "magnetic ordering temperature, exchange couplings and magnons", "method": {"name": "r²SCAN linear response, with a classical Monte Carlo", "program": "The DFT code and UppASD 6.0.2", "known_error": "Our tests had too few crystals with such spins to give its error."}, "notes": ["These values belong to the calculated collinear order, which may well not be the real one, and another order would have others.", "Because of the f moments of Ce and Pu, none of the figures below is given as a value.", "The spins are turned slightly, with all the electrons free to relax, and the energy is mapped on E = −Σ J e·e over pairs of unit vectors, so a positive J favours parallel spins.", "The response is on a k-mesh of 440 points, with 92 empty bands and a smearing of 0.1 eV.", "The Curie–Weiss temperature is much rougher than an ordering temperature, and can have the wrong sign where couplings compete.", "The remaining notes are on the crystal's structure and ground state.", "r²SCAN leaves the 4f electron of trivalent Ce at the Fermi level, which can make an insulator a metal. A partly filled 4f shell has several states in r²SCAN, and a calculation can end in one that is up to 0.1 eV per atom above the lowest.", "A partly filled 5f shell has several states in r²SCAN, and a calculation can end in one that is up to 0.1 eV per atom above the lowest, with another gap and another ranking of the magnetic orders.", "r²SCAN puts the filled 5f levels of plutonium too high and the empty ones too low, so the real gap may be much wider than r²SCAN's.", "r²SCAN+rVV10 can choose the wrong magnetic order, or give one to a crystal that really has none."], "caution": "Some of these results are doubtful; see the notes after them.", "values": {"curie_temperature_K": null}, "structure": {"cell": {"a": 7.302, "b": 4.195, "c": 7.96, "beta": 107.8}, "sites": [["Rb", "1a", 0, 0, 0], ["Rb", "1e", 0.5, 0.5, 0], ["Ce", "1f", 0, 0.5, 0.5], ["Pu", "1g", 0.5, 0, 0.5], ["S", "2m", 0.2364, 0, 0.6986], ["S", "2n", 0.272, 0.5, 0.3043]], "relaxed_in": "r²SCAN+rVV10", "starting_structure": "a calculated one from the Alexandria database"}, "ground_state": {"method": "r²SCAN+rVV10", "program": "dft", "energy_above_hull_meV_per_atom": 0, "magnetic_order": "ferrimagnetic", "kind_of_order_is_decided_in_this_method": false}, "notes_on_the_results": {"notes": ["In this calculation it is an insulator, with a gap of 0.11 eV. That is judged on a k-mesh, between whose points so narrow a gap may close. Its spins are Ce 0.94 and Pu 5.03 μB, with what they induce around them. Spin–orbit coupling is left out, and the functional describes the f moments of Ce and Pu badly, so what follows may be far from the truth.", "The chief couplings in meV, each with the first atom's number of such neighbours and how their spins lie: Ce–Ce +1.37 (2 at 4.19 Å, parallel); Pu–Pu +5.97 (2 at 4.19 Å, parallel); Ce–Pu +1.89 (4 at 4.21 Å, opposed).", "All of one atom's couplings add up to: Ce −4.49, Pu +4.78 meV. In such a sum each counts as positive where it favours this order. The model fades them out between 7 and 14 Å, and each sum is of the faded ones, though the chief couplings are given whole. In the model, parallel spins lie 7.6 meV per spin below this order, with the structure held.", "Cooled in UppASD, the model ends in another collinear order, 7.6 meV per spin below this order. That gain is 99.1% of the cooled state's energy. In that state the Ce–Pu pairs at 4.21 Å that are opposed in this order have a mean cosine of +1.00, and the Ce–Pu pairs at 11.10 Å that are opposed in this order have a mean cosine of +1.00.", "In a classical Monte Carlo (UppASD) the cooled state orders at 30 K, against 64 K in mean field. That state isn't the collinear order that was calculated. Couplings from small turns may not hold so far from the calculated order, so they suggest only that turning some spins would lower it. In one direction its order has next to no stiffness, since its layers or chains are hardly coupled or since couplings cancel, and a lone layer or chain of such spins never quite orders. So the Monte Carlo's figure is only an estimate: the temperature at which the order spreads across the finite sample that was simulated, or across one of its layers. Whether and where the real crystal orders would depend on its anisotropy and on quantum fluctuations, which are left out. The Curie–Weiss temperature is +57 K for these classical spins. In a ferrimagnet the Curie–Weiss temperature describes only the susceptibility far above the transition, and says little about the transition itself.", "In our tests this response put near neighbours' couplings up to about 4 meV too far in favour of the order that it started from. With couplings as weak as these, that can decide whether the order is stable, and raise its temperature and its magnons' energies and speeds.", "With the same couplings, quantum spins that all had one S would have mean-field and Curie–Weiss temperatures (S + 1)/S times as large as these classical ones. But the model's moments differ in size, and if the real spins do too, no such factor holds.", "The remaining notes are on the crystal's structure and ground state.", "The ground state's moments on plutonium are the spins alone, without the orbital moments that spin–orbit coupling brings. The real moments on plutonium, and their order, may be quite different, or they may vanish.", "The magnetic order is undecided, since the states that were compared may fill their orbitals differently.", "An earlier run with moments ended about 23 meV per atom below the ground state that is given, in a state of the electrons that the final runs didn't find again. So the crystal's energy is probably too high by about that, and the differences between its magnetic orders are in doubt."]}, "run_times": {"this_property": ["r²SCAN single point (8 atoms, 72 k-points, spin-polarised, light settings): 77 s on 4 vCPUs (Intel Xeon).", "r²SCAN single point with exchange couplings (8 atoms, 440 k-points, spin-polarised): 32 min on 16 vCPUs (Intel Xeon).", "UppASD, classical Heisenberg Monte Carlo temperature scan with the model's ground state (2 spins and 90 couplings per cell, supercells of some thousands of spins): 35 s on 16 vCPUs (Intel Xeon).", "Together these used 8.7 vCPU-hours."]}}